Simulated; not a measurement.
{"subject": "A step of wet etching: the Si–O bond of Si(OSiH₃)₂(CH₃)–OSiH₃, attacked in water by two HF, with 3 further water molecules", "context": "The cluster is a free molecule that stands for one site of a low-k organosilicate, with no lattice to hold it. The etchant is met in concentrated HF. Clusters and etchants are crossed systematically, so this needn't be a workable etch, and one step's rate isn't a film's etch rate.", "cluster_smiles": "C[Si:1](O[SiH3])(O[SiH3])[O:2][SiH3]", "etchant_smiles": "[FH:3].F", "numbered_atoms": "1 is the centre, 2 leaves it, and 3 or an atom like it attacks. Protons on N, O, S and halogens are free to move, so the names are of the starting forms.", "total_charge": 0, "method": {"search": "A learned potential (OrbMol-v2), with a correction for the solvent that we fitted to DFT, searched at random for the complexes, intermediates and saddles, with protons passing directly or by way of the other molecules. It kept only paths on which the named etchant breaks the named bond, though a water may bind the centre too, and which leave the cluster's other bonds whole. So an attack by another of the molecules, on another bond or on a capping group may be faster. Most of that search ran on a quicker network that we taught to copy the potential, which then refined the lowest. All structures are closed shells, so no path by way of radicals, or of the solid's own electrons and holes, was searched.", "structures_and_vibrations": "B3LYP-D4 in PySCF, in a C-PCM continuum of water with SMD's radii (but at least 2 Å for metals), then converged the lowest candidates, followed each saddle downhill to both its ends by relaxations in short steps, and gave the vibrations, by differences of its forces. Its basis is def2-SVP on H to F, and def2-TZVP on heavier atoms without the main groups' f functions, with diffuse functions on N, chalcogens and halogens. Every structure, vibration and energy here is from DFT or beyond. ", "energies": "Final energies are single points by PySCF, in the def2-TZVPD basis with density fitting, in SMD's continuum of water at 25 °C, with SMD18's radii for Br and I and at least 2 Å for each metal. Elements past Kr have def2's scalar-relativistic core potentials, and there is no other relativity, no spin–orbit coupling and no counterpoise correction. The second continuum is C-PCM, with 1.2 times the van der Waals radii (1.32 Å for H, and at least 2.4 Å for metals) and no surface tensions. The values in a vacuum are on the same structures. There most ions with two or more negative charges don't bind their last electrons, which only the basis holds in. CCSD(T) is a composite estimate of its basis limit in a vacuum, with ωB97M-V's solvation energy added: Hartree–Fock in quadruple zeta, MP2's correlation extrapolated from triple and quadruple zeta (both by PySCF), and Psi4's DLPNO-CCSD(T) less its local MP2 in triple zeta, with its normal cut-offs, but for a tight one on pairs and looser ones on triples. The bases are jun-cc-pV(n+d)Z for H, B to F and Al to Cl, cc-pwCVnZ for the d block, and aug-cc-pwCVnZ less its highest diffuse shell for the heavier p block, with core potentials from Cu on. The d block's outer cores and the heavier p block's d shells are correlated, and other cores are frozen. On 14 small reactions of ours, the local approximation was 0.014 eV (0.6% of their mean size) from canonical CCSD(T) on average, and at most 0.04 eV (3%), and bound every complex a little too weakly.", "charges_and_bond_orders": "Charges, Wiberg's bond orders (both in intrinsic atomic orbitals) and frontier levels are ωB97M-V's in SMD. Atoms are numbered by their lines in that point's own structure, and angles are in degrees.", "free_energies": "A free energy adds to each method's energy the zero-point and thermal terms of a rigid rotor and harmonic oscillator, with Grimme's free-rotor entropy for soft modes, at 1 mol/L. Each state is the lowest arrangement that was found for it, with no symmetry number or entropy of conformers, so values are for one bond. Changes of conformer and of hydrogen bonds, the moves of protons away from an intermediate's centre or within the reactants' and products' complexes, and a metal's uptake of water are all taken to be fast.", "barriers_and_rates": "The barrier is the largest rise in free energy along the path, from the separate reactants, their complex, or any intermediate that is reached before that rise's top. B3LYP-D4, with estimated thermal terms, judges which minima off the path are so reached. But where such a minimum seemed deep enough to raise the barrier, and its way in lay within about 30 kJ/mol of that top, ωB97M-V at 25 °C settles it for all methods. Every method's barrier is along the path that is lowest by ωB97M-V, which needn't be its own lowest. Rates are Eyring's, with no tunnelling or recrossing. The continuum is that of pure water at 25 °C at every temperature, which is a rough stand-in for a hot or concentrated bath, and its own entropy is counted in the energy. Bringing molecules together costs a gas's entropy here, so a barrier from the separate reactants probably grows too fast with temperature, by roughly 15 kJ/mol in 100 K, and these rates give no reliable activation energy."}, "known_errors": "These calculations missed their check against measurements, in every method. On 31 measured rates of molecules in water, ωB97M-V's barriers are 13 kJ/mol (17%) off on average, which is over a hundredfold in rate. It orders 49 of 53 clearly different pairs of molecules' rates rightly, but its differences are about as far off as the measured ones are large. Against 19 etch rates of Si, Ge and their compounds, each taken as one site's barrier, it's 27 kJ/mol (30%) off, and orders only 16 of 21 clear pairs rightly, so it doesn't predict selectivities. Its 22 activation energies are 30 kJ/mol (51%) too low on average. No molecule tested an oxidation, fluoride's attack on Si, or any bond of Si or Ge but Si–O, and nothing tested HfO₂, ZrO₂, a low-k film or any III–V compound but AlN. For Si–O bonds, ωB97M-V's barriers are 13 kJ/mol (19%) too high on average for four methylsiloxanes with H₃O⁺ and OH⁻, but 30 (30%) too low against six etch rates of silica. In our own tests, three new searches in place of the one, with an earlier and less thorough way of following them up, moved 102 barriers by 4 kJ/mol (6%) on average, 13 of them by over 10, and by at most 26. Converging and vibrating the structures again in a triple-zeta basis on every atom moved 21 smaller cases' barriers by 1.2 kJ/mol (1.4%) on average, and by at most 4. The forces leave out the grid's response. Adding it, on a finer grid, moved 34 structures' free energies by 0.3 kJ/mol on average (0.4% of a typical barrier), and by at most 3.", "separate_reactants": {"about": "The zero of every level is the cluster alone at 1 mol/L, and the etchant together with its waters at 1 mol/L, each in the continuum. That leaves out the coming together of HF and HF from a dilute bath, whose free energy is +4 kJ/mol by ωB97M-V at 1 mol/L, from three waters round each.", "cluster": {"centre": "Si2", "centre's_charge": 1.84, "centre's_neighbours": [{"atoms": "Si2–O7", "group": "O(Si), which leaves", "length_ang": 1.637, "bond_order": 0.72, "charge": -1.01, "hydrogen_bonds_accepted": 0}, {"atoms": "Si2–C1", "group": "CH₃", "length_ang": 1.834, "bond_order": 0.82, "charge": -0.93, "angle_from_the_leaving_atom": 111}, {"atoms": "Si2–O3", "group": "O(Si)", "length_ang": 1.637, "bond_order": 0.72, "charge": -1.01, "hydrogen_bonds_accepted": 0, "angle_from_the_leaving_atom": 108}, {"atoms": "Si2–O5", "group": "O(Si)", "length_ang": 1.637, "bond_order": 0.72, "charge": -1.01, "hydrogen_bonds_accepted": 0, "angle_from_the_leaving_atom": 108}], "highest_filled_eV": -10.901, "lowest_empty_eV": 0.839}, "etchant_with_its_waters": {"molecules": "2 HF + 3 H₂O", "highest_filled_eV": -11.835}}, "mechanism": "direct: no adduct of the new group was found to lie on the path", "lowest_path_found": [{"point": "the reactants' complex", "molecules": "Si₄CH₁₂O₃ + 2 HF + 3 H₂O", "free_energy_at_25_C_kJ_per_mol": {"ωB97M-V": 34.5, "PBE0-D3(BJ)": 31.5, "r²SCAN-D4": 30.8, "LC-ωPBE-D3(BJ)": 34.7, "ωB97M-V in C-PCM": 38.2}, "energy_without_thermal_terms_by_ωB97M-V_kJ_per_mol": -28.6, "centre": "Si2", "centre's_charge": 1.83, "centre's_neighbours": [{"atoms": "Si2–O7", "group": "O(Si), which leaves", "length_ang": 1.626, "bond_order": 0.74, "charge": -1.0, "hydrogen_bonds_accepted": 0}, {"atoms": "Si2–C1", "group": "CH₃", "length_ang": 1.831, "bond_order": 0.83, "charge": -0.93, "angle_from_the_leaving_atom": 114}, {"atoms": "Si2–O3", "group": "O(Si)", "length_ang": 1.649, "bond_order": 0.71, "charge": -1.0, "hydrogen_bonds_accepted": 1, "angle_from_the_leaving_atom": 108}, {"atoms": "Si2–O5", "group": "O(Si)", "length_ang": 1.65, "bond_order": 0.7, "charge": -1.0, "hydrogen_bonds_accepted": 1, "angle_from_the_leaving_atom": 106}], "imaginary_modes_counted_as_real_per_cm": ["15i"]}, {"point": "saddle 1", "what": "Between the two ends of its descents, Si2–F10 forms, Si2–O7 breaks, H26 moves from F9 to O13, H28 moves from O11 to O12, H29 moves from F10 to O11, H31 moves from O12 to F9 and H33 moves from O13 to O7.", "unstable_mode_per_cm": "317i", "that_mode_mostly_changes": ["O11–H28", "O12–H28"], "free_energy_at_25_C_kJ_per_mol": {"ωB97M-V": 75.3, "PBE0-D3(BJ)": 79.5, "r²SCAN-D4": 65.4, "LC-ωPBE-D3(BJ)": 77.8, "ωB97M-V in C-PCM": 89.7}, "energy_without_thermal_terms_by_ωB97M-V_kJ_per_mol": 9.0, "centre": "Si2", "centre's_charge": 1.78, "centre's_neighbours": [{"atoms": "Si2–O7", "group": "O(Si), which leaves", "length_ang": 1.802, "bond_order": 0.49, "charge": -0.99, "hydrogen_bonds_accepted": 1}, {"atoms": "Si2–C1", "group": "CH₃", "length_ang": 1.867, "bond_order": 0.79, "charge": -0.91, "angle_from_the_leaving_atom": 93}, {"atoms": "Si2–O3", "group": "O(Si)", "length_ang": 1.671, "bond_order": 0.69, "charge": -1.01, "hydrogen_bonds_accepted": 0, "angle_from_the_leaving_atom": 92}, {"atoms": "Si2–O5", "group": "O(Si)", "length_ang": 1.671, "bond_order": 0.68, "charge": -1.0, "hydrogen_bonds_accepted": 0, "angle_from_the_leaving_atom": 90}, {"atoms": "Si2–F10", "group": "F", "length_ang": 1.839, "bond_order": 0.39, "charge": -0.61, "hydrogen_bonds_accepted": 1, "angle_from_the_leaving_atom": 176}], "other_changing_bonds": [{"atoms": "F9–H26", "length_ang": 1.094, "bond_order": 0.45}, {"atoms": "F9–H31", "length_ang": 1.556, "bond_order": 0.14}, {"atoms": "F10–H29", "length_ang": 1.564, "bond_order": 0.13}, {"atoms": "O11–H28", "length_ang": 1.262, "bond_order": 0.37}, {"atoms": "O12–H28", "length_ang": 1.161, "bond_order": 0.46}, {"atoms": "O13–H26", "length_ang": 1.267, "bond_order": 0.37}]}, {"point": "the products' complex", "molecules": "Si₃CH₉O₂F + SiH₄O + HF + 3 H₂O", "free_energy_at_25_C_kJ_per_mol": {"ωB97M-V": 29.8, "PBE0-D3(BJ)": 31.5, "r²SCAN-D4": 28.3, "LC-ωPBE-D3(BJ)": 34.8, "ωB97M-V in C-PCM": 35.2}, "energy_without_thermal_terms_by_ωB97M-V_kJ_per_mol": -38.8, "centre": "Si2", "centre's_charge": 1.89, "centre's_neighbours": [{"atoms": "Si2–O7", "group": "OH(Si), which leaves", "length_ang": 4.206, "bond_order": 0, "charge": -0.9, "hydrogen_bonds_accepted": 1}, {"atoms": "Si2–C1", "group": "CH₃", "length_ang": 1.831, "bond_order": 0.82, "charge": -0.95}, {"atoms": "Si2–O3", "group": "O(Si)", "length_ang": 1.614, "bond_order": 0.76, "charge": -1.01, "hydrogen_bonds_accepted": 0}, {"atoms": "Si2–O5", "group": "O(Si)", "length_ang": 1.632, "bond_order": 0.73, "charge": -1.0, "hydrogen_bonds_accepted": 1}, {"atoms": "Si2–F10", "group": "F", "length_ang": 1.626, "bond_order": 0.61, "charge": -0.57, "hydrogen_bonds_accepted": 1}]}], "barrier": {"at_25_C_kJ_per_mol": {"ωB97M-V": 75.3, "PBE0-D3(BJ)": 79.5, "r²SCAN-D4": 65.4, "LC-ωPBE-D3(BJ)": 77.8, "ωB97M-V in C-PCM": 89.7}, "range_over_the_methods_kJ_per_mol": 24.3, "that_range_as_percent_of_ωB97M-V's_barrier": 32, "by_ωB97M-V_it_runs": "from the separate reactants to saddle 1", "its_parts_by_ωB97M-V_kJ_per_mol": {"energy_in_a_vacuum": 48.2, "the_continuum": -39.2, "zero_point_energy": 3.0, "thermal_enthalpy": -4.2, "minus_T_times_entropy": 67.6}, "the_same_rise_by_the_structures'_B3LYP-D4_kJ_per_mol": 89.7}, "rates": [{"celsius": 25, "barrier_by_ωB97M-V_kJ_per_mol": 75.3, "log10_of_the_rate_per_second_with_1_mol_per_L_of_etchant_with_its_parts_together": {"ωB97M-V": -0.4, "PBE0-D3(BJ)": -1.1, "r²SCAN-D4": 1.3, "LC-ωPBE-D3(BJ)": -0.8, "ωB97M-V in C-PCM": -2.9}}, {"celsius": 80, "barrier_by_ωB97M-V_kJ_per_mol": 87.5, "log10_of_the_rate_per_second_with_1_mol_per_L_of_etchant_with_its_parts_together": {"ωB97M-V": -0.1, "PBE0-D3(BJ)": -0.7, "r²SCAN-D4": 1.4, "LC-ωPBE-D3(BJ)": -0.4, "ωB97M-V in C-PCM": -2.2}}], "net_reaction": {"about": "That bond's reaction with the neutral reagent, between separate molecules in the continuum with no explicit water, each at 1 mol/L but for water, which is pure. Against eight measured equilibria, ωB97M-V's net reactions are 28 kJ/mol (109%) too favourable for the four in which HF replaces a borate's OH, and 6 (47%) off on average for the rest. Against the NBS tables (Wagman et al., J. Phys. Chem. Ref. Data 11, Suppl. 2, 1982), ωB97M-V in SMD hydrates a lone HF 14 kJ/mol (43%) too weakly, and a water 4 kJ/mol (16%) too strongly, which by itself makes the side with HF too high.", "smiles": "C[Si](O[SiH3])(O[SiH3])O[SiH3] + F >> C[Si](F)(O[SiH3])O[SiH3] + O[SiH3]", "free_energy_at_25_C_kJ_per_mol": {"ωB97M-V": -31.0, "PBE0-D3(BJ)": -27.9, "r²SCAN-D4": -33.5, "LC-ωPBE-D3(BJ)": -26.1, "CCSD(T)": -29.7, "ωB97M-V in C-PCM": -27.6}, "energy_without_thermal_terms_by_ωB97M-V_kJ_per_mol": -24.2}, "other_saddles_or_held_points": {"about": "These are the structures' own B3LYP-D4 energies, with no thermal terms, above the reactants' complex. None is on the paths above.", "list": [{"between": ["the products' complex", "an adduct"], "is_a_saddle": true, "energy_kJ_per_mol": 37.5, "changing_bonds_ang": ["Si–O 2.19"]}, {"between": ["the products' complex", "an adduct"], "is_a_saddle": true, "energy_kJ_per_mol": 45.2, "changing_bonds_ang": ["Si–O 2.02", "O–H 1.08", "F–H 1.32", "F–H 1.45", "O–H 1.20", "O–H 1.22", "O–H 1.03"]}, {"between": ["an adduct", "an adduct"], "is_a_saddle": true, "energy_kJ_per_mol": 48.6, "changing_bonds_ang": ["O–H 1.27", "F–H 1.27", "O–H 1.16", "O–H 1.10"]}, {"between": ["the reactants' complex", "an adduct"], "is_a_saddle": true, "energy_kJ_per_mol": 51.0, "changing_bonds_ang": ["Si–F 2.04", "F–H 1.42", "F–H 1.37", "F–H 1.29", "O–H 1.04", "O–H 1.09", "O–H 1.06"]}]}, "starts_in_the_search": 9991, "series": ["Si(OSiH₃)₂R–OSiH₃, in which what changes is the group R on the centre", "Si–OSiH₃, with OSiH₃ or CH₃ on the centre, in which what changes is the number of CH₃ groups on the centre", "Si(OSiH₃)₂(CH₃)–OSiH₃ with each etchant"], "structures_ang": {"the separate cluster": ["C -0.436 2.514 -1.015", "Si -0.142 0.832 -0.345", "O -1.552 0.116 0.077", "Si -2.288 -0.923 1.121", "O 0.814 0.897 0.982", "Si 1.932 0.108 1.898", "O 0.594 -0.116 -1.459", "Si 0.783 -1.652 -2.021", "H 0.515 2.979 -1.320", "H -0.908 3.155 -0.255", "H -1.099 2.469 -1.893", "H -1.984 -0.538 2.520", "H -1.806 -2.304 0.877", "H -3.748 -0.852 0.884", "H 2.375 1.025 2.972", "H 1.325 -1.108 2.493", "H 3.090 -0.284 1.059", "H -0.543 -2.267 -2.273", "H 1.557 -1.586 -3.281", "H 1.519 -2.465 -1.022"], "the reactants' complex": ["C 2.353 0.491 -0.711", "Si 0.622 1.014 -0.425", "O 0.076 0.403 1.005", "Si -1.210 0.747 2.009", "O -0.380 0.446 -1.606", "Si -1.459 1.130 -2.675", "O 0.411 2.627 -0.403", "Si 0.879 4.169 -0.072", "F 1.611 -3.115 -0.638", "F -0.390 -3.254 2.763", "O 1.405 -1.976 1.796", "O -2.158 -2.653 0.737", "O -0.529 -2.360 -1.365", "H 2.999 0.826 0.115", "H 2.730 0.925 -1.650", "H 2.418 -0.605 -0.783", "H -1.003 2.075 2.629", "H -2.465 0.752 1.223", "H -1.244 -0.305 3.045", "H -2.035 0.019 -3.462", "H -0.748 2.079 -3.562", "H -2.523 1.839 -1.928", "H 2.318 4.334 -0.388", "H 0.647 4.458 1.363", "H 0.069 5.084 -0.908", "H -2.813 -3.358 0.626", "H 0.392 -2.710 2.368", "H 1.595 -2.401 0.926", "H 1.020 -1.103 1.566", "H -1.159 -2.477 -0.597", "H -1.610 -2.928 1.503", "H -0.490 -1.392 -1.525", "H 0.671 -2.780 -0.976"], "saddle 1": ["C 1.195 -0.376 1.439", "Si 0.392 0.660 0.109", "O -1.123 0.277 -0.482", "Si -1.743 -0.015 -1.973", "O 1.100 2.077 -0.422", "Si 0.993 3.674 -0.058", "O 1.204 -0.244 -1.222", "Si 2.300 0.315 -2.310", "F -1.264 -3.103 0.152", "F -0.481 1.659 1.383", "O -2.428 0.325 2.389", "O -1.757 -2.003 2.410", "O 0.719 -2.792 -1.090", "H 1.038 -1.446 1.241", "H 2.284 -0.206 1.401", "H 0.845 -0.150 2.455", "H -1.260 0.989 -2.955", "H -1.407 -1.368 -2.475", "H -3.219 0.093 -1.866", "H 1.437 3.958 1.329", "H -0.385 4.191 -0.246", "H 1.896 4.388 -0.996", "H 1.738 1.343 -3.220", "H 2.709 -0.851 -3.138", "H 3.519 0.862 -1.662", "H -0.337 -2.950 -0.409", "H -2.565 0.613 3.307", "H -2.080 -0.888 2.383", "H -1.684 0.889 2.020", "H -2.479 -2.536 2.785", "H -1.557 -2.380 1.498", "H 1.463 -3.202 -0.620", "H 0.937 -1.803 -1.156"], "the products' complex": ["C -1.712 -2.161 -2.273", "Si -0.557 -1.249 -1.184", "O -0.763 0.351 -1.201", "Si -1.496 1.739 -1.707", "O -0.556 -1.795 0.354", "Si -1.542 -2.434 1.532", "O 0.545 1.484 1.818", "Si -0.988 1.580 2.432", "F 4.066 -0.433 0.310", "F 0.970 -1.484 -1.689", "O 2.920 0.626 -1.508", "O 1.597 2.653 -0.409", "O 1.808 -0.847 1.821", "H -2.749 -2.014 -1.928", "H -1.492 -3.240 -2.262", "H -1.638 -1.796 -3.310", "H -1.619 2.658 -0.556", "H -2.844 1.411 -2.231", "H -0.684 2.360 -2.776", "H -1.097 -1.880 2.829", "H -2.947 -2.059 1.259", "H -1.397 -3.907 1.527", "H -1.389 3.002 2.341", "H -1.944 0.746 1.662", "H -1.015 1.136 3.849", "H 1.207 -1.356 1.250", "H 2.244 -0.014 -1.795", "H 1.197 2.291 0.421", "H 2.413 1.401 -1.123", "H 3.588 0.032 -0.488", "H 2.202 3.352 -0.117", "H 2.641 -0.760 1.310", "H 1.033 0.608 1.844"]}, "run_times": ["search by a learned potential (OrbMol-v2) plus a model of solvation (33 atoms): 786 s on 32 vCPUs (AMD EPYC).", "convergence of saddles, with the descents to their ends, by B3LYP-D4 in C-PCM water, in PySCF, 6 runs (33 atoms): 771 to 3,154 s each on 16 vCPUs (AMD EPYC, Intel Xeon).", "relaxation of the lowest candidates by B3LYP-D4 in C-PCM water, in PySCF, 2 runs (33 atoms): 641 to 779 s each on 16 vCPUs (Intel Xeon).", "vibrations by B3LYP-D4 in C-PCM water, in PySCF, 3 runs (33 atoms): 808 to 1,229 s each on 32 vCPUs (AMD EPYC, Intel Xeon).", "search by a learned potential (OrbMol-v2) plus a model of solvation, 3 runs (13 to 20 atoms): 159 to 353 s each on 16 vCPUs (AMD EPYC).", "relaxation of the lowest candidates by B3LYP-D4 in C-PCM water, in PySCF (20 atoms): 205 s on 8 vCPUs (AMD EPYC).", "vibrations by B3LYP-D4 in C-PCM water, in PySCF, 2 runs (16 to 20 atoms): 168 to 328 s each on 16 vCPUs (AMD EPYC).", "relaxation of the lowest candidates by B3LYP-D4 in C-PCM water, in PySCF, 4 runs (2 to 16 atoms): 12 to 230 s each on 4 vCPUs (AMD EPYC).", "vibrations by B3LYP-D4 in C-PCM water, in PySCF, 3 runs (2 to 13 atoms): 7 to 175 s each on 4 vCPUs (AMD EPYC).", "search by a learned potential (OrbMol-v2) plus a model of solvation, 2 runs (2 to 6 atoms): 11 to 18 s each on 4 vCPUs (AMD EPYC).", "def2-TZVPD single points in PySCF, in four functionals in SMD water, and in ωB97M-V also in C-PCM and a vacuum, 3 runs (33 atoms): 862 to 945 s each on 8 vCPUs (AMD EPYC, Intel Xeon).", "def2-TZVPD single points in PySCF, in four functionals in SMD water, and in ωB97M-V also in C-PCM and a vacuum, 5 runs (2 to 20 atoms): 11 to 327 s each on 4 vCPUs (AMD EPYC)."]}